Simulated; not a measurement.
{"formula": "Cs2LiMoBr6", "space_group": "Fm-3m", "property": "relaxed structure and formation energy", "method": {"name": "r²SCAN+U+rVV10 (U = 2.7 eV on Mo)", "program": "dft", "known_error": "On oxides and halides with a U in our tests, it missed measured formation enthalpies by 0.03 eV per atom and volumes by 2% on average. Its competing phases and elements may have used any of our builds. Put on one zero, their energies agreed within 0.13 meV per atom in nine of ten, but about one magnetic run in fifty ended in another state."}, "notes": ["A learned potential took the relaxation's first steps, and DFT finished it. No distortion of lower symmetry was looked for, except any that an order of spins or orbitals brings, so the crystal may be unstable against one.", "The hull is built from a list of measured and predicted phases of these elements, in the same method. Most of those were relaxed by a learned potential and then loosely by DFT, which in a few left the potential's cell as it was.", "The energies of the metals with a U, and of O₂, F₂ and Cl₂, each have a shift that is fitted to measured formation enthalpies.", "The formation energy is relative to bcc Cs, bcc Li, Mo's fitted energy and solid Br₂.", "Our list of phases has no other structure of this formula, so none was compared.", "The relaxed crystal is itself among the listed phases, one from the Materials Project.", "Its gap is called direct or indirect in the zone of the magnetic cell, which is twice as large as the crystal's primitive cell and folds its bands.", "r²SCAN+U+rVV10 can choose the wrong magnetic order, or give one to a crystal that really has none."], "caution": "Some of these results are doubtful; see the notes after them.", "structure": {"cell": {"a": 10.716}, "sites": [["Cs", "8c", 0.25, 0.25, 0.25], ["Li", "4a", 0, 0, 0], ["Mo", "4b", 0.5, 0.5, 0.5], ["Br", "24e", 0.2551, 0, 0]], "relaxed_in": "r²SCAN+U+rVV10 (U = 2.7 eV on Mo)", "before_relaxation": {"source": "a calculated one from the Alexandria database", "space_group": "Fm-3m", "cell": {"a": 10.919}, "sites": [["Cs", "8c", 0.25, 0.25, 0.25], ["Li", "4a", 0, 0, 0], ["Mo", "4b", 0.5, 0.5, 0.5], ["Br", "24e", 0.2591, 0, 0]]}}, "values": {"formation_energy_eV_per_atom": -1.578, "energy_above_hull_meV_per_atom": 1, "band_gap_eV": 2.81, "gap_is_direct": true, "least_direct_gap_eV": 2.81, "density_g_per_cm3": 4.58, "volume_Å3_per_atom": 30.77, "magnetic_order": "antiferromagnetic", "kind_of_order_is_decided_in_this_method": true, "net_moment_μB_per_formula_unit": 0.0, "dimensions_of_bonding": 3, "is_polar": false, "nearest_neighbours_Å": {"Mo–Br": 2.62, "Li–Br": 2.73, "Cs–Br": 3.79}, "neighbours": {"Cs": "12 Br at 3.79 Å [CsBr₁₂ cuboctahedron]", "Li": "6 Br at 2.73 Å [LiBr₆ octahedron]", "Mo": "6 Br at 2.62 Å [MoBr₆ octahedron]", "Br": "1 Mo at 2.62 Å, 1 Li at 2.73 Å and 4 Cs at 3.79 Å"}, "lowest_mixture_of_other_formulas": [{"formula": "Cs3Mo2Br9", "space_group": "P6_3/mmc", "share_of_atoms": 0.7, "formation_energy_eV_per_atom": -1.465, "structure_is_from": "the Materials Project"}, {"formula": "Cs3Li2Br5", "space_group": "Imm2", "share_of_atoms": 0.167, "formation_energy_eV_per_atom": -1.931, "structure_is_from": "the Materials Project"}, {"formula": "LiBr", "space_group": "Fm-3m", "share_of_atoms": 0.133, "formation_energy_eV_per_atom": -1.736, "structure_is_from": "the Materials Project"}], "energy_above_that_mixture_meV_per_atom": 1}, "notes_on_the_results": {"notes": ["Through its 6 Br, Li shares corners with 6 Mo. Through its 6 Br, Mo shares corners with 6 Li. That count leaves out Cs.", "Occupations of the d shells' natural orbitals, out of 1 for each spin, with U = 2.7 eV on Mo: Mo, majority 0.99 × 3, 0.38 × 2 and minority 0.29 × 2, 0.10 × 3.", "The gap in r²SCAN+U+rVV10 may be too narrow, but a U on Mo or W can also open a gap in a crystal that is really a metal."]}, "run_times": {"relaxation_and_ground_state": ["The learned potential PET-MAD, first guess at the structure, which DFT may not use (10 atoms): 11 s on 4 vCPUs (AMD EPYC).", "r²SCAN+U+rVV10 single point, 5 runs (10 atoms, spin-polarised): from 9 s (3×3×3 k-mesh, light settings) to 18 s (128 k-points) on 4 vCPUs (Intel Xeon), summing to 61 s.", "r²SCAN+U+rVV10 single point, 3 runs (20 atoms, spin-polarised): from 7 s (32 k-points, light settings) to 12 s (64 k-points) on 16 vCPUs (Intel Xeon), summing to 30 s.", "r²SCAN+U+rVV10 relaxation (10 atoms, 3×3×3 k-mesh, spin-polarised, 5 steps): 22 s on 4 vCPUs (Intel Xeon).", "r²SCAN+U+rVV10 single point (10 atoms, 3×3×3 k-mesh, light settings): 7 s on 4 vCPUs (Intel Xeon).", "r²SCAN+U+rVV10 single point with band energies, 2 runs (20 atoms, 64 k-points, spin-polarised): 11 s (bands at 3 k-points) and 21 s (bands at 29 k-points) on 16 vCPUs (Intel Xeon).", "Together these used 23 vCPU-minutes."]}}